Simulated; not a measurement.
{"formula": "Fe4CoSi", "space_group": "P4/mmm", "property": "magnetic moments under pressure", "method": {"name": "r²SCAN, from cells of slightly less and more volume with the shape and atoms relaxed, at 0 K", "program": "dft", "known_error": "In our tests of r²SCAN on three strongly magnetic metals, the net moment's fall with pressure was within 12% of the measured one in two of them, but three times too small in YFe₂, and in 29 crystals whose d ln m/d ln V was 1 or more, another meta-GGA found no magnetic order in half, and typically differed by a factor of two in the rest."}, "notes": ["The remaining notes are on the crystal's structure and ground state.", "r²SCAN puts the magnetic metals Cr, Fe and Co too low in energy beside many of their compounds, so one that has been made can seem unstable, most of all where that element is among its competing phases.", "r²SCAN can give a metal moments that are too large, or that the real one lacks, and can choose the wrong order."], "caution": "The crystal's structure or ground state is in some doubt; see the notes after the results.", "values": {"log_moment_slope_with_log_volume": 0.86, "hydrostatic_bulk_modulus_GPa": 193}, "structure": {"cell": {"a": 2.846, "c": 8.261}, "sites": [["Fe", "2g", 0, 0, 0.3391], ["Fe", "2h", 0.5, 0.5, 0.1703], ["Co", "1a", 0, 0, 0], ["Si", "1d", 0.5, 0.5, 0.5]], "relaxed_in": "r²SCAN", "starting_structure": "a calculated one from the Alexandria database"}, "ground_state": {"method": "r²SCAN", "program": "dft", "energy_above_hull_meV_per_atom": 69, "magnetic_order": "antiferromagnetic"}, "notes_on_the_results": {"notes": ["With 2% less and more volume (steps of 0.02 in ln V), and the shape and atoms relaxed, in the same magnetic order, the pressure changes by +4.08 and −3.63 GPa, which is a bulk modulus of 193 GPa. Each 1% of volume changes a by 0.38% and c by 0.25%.", "The integral of the spin density's size, which is 2.05 μB per atom, changes by −1.67% when squeezed and by +1.77% when stretched, so d ln m/d ln V is 0.86.", "The remaining notes are on the crystal's structure and ground state.", "Against the structure on which the magnetic orders were first compared, the lowest one's relaxation strains the crystal by up to 2.4%."]}, "run_times": {"this_property": ["r²SCAN relaxation in a fixed cell, 7 runs (12 atoms, 676 k-points, spin-polarised): from 10 s (1 step) to 21 s (3 steps) on 16 vCPUs (AMD EPYC), summing to 1.8 min."]}}